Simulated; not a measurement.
{"formula": "FeP3O9", "space_group": "P-1", "property": "refractive index and optical absorption", "method": {"name": "r²SCAN+U by independent particles, moved to HSE06's gap, without excitons, local fields, phonons or spin–orbit coupling", "program": "dft", "known_error": "We have no test on magnets, and in our tests on 54 other crystals with direct gaps over 1.2 eV, it missed the refractive index measured below the gap by 3% on average."}, "notes": ["In a magnet one shift for all transitions is crude, and those within an ion's own shell, which colour many such crystals, are missing.", "The onsets share the error of HSE06's gap. In our tests on 44 magnetic insulators of 3d metals, HSE06 missed the measured gap, mostly an edge of absorption, by 0.7 eV on average, and was usually too wide.", "The remaining notes are on the crystal's structure and ground state.", "In our tests on oxides, the gap in r²SCAN with a U missed measured ones by 0.5 eV on average, and was about as often too wide as too narrow.", "r²SCAN+U can choose the wrong magnetic order, or give one to a crystal that really has none."], "caution": "The crystal's structure or ground state is in some doubt; see the notes after the results.", "values": {"refractive_index_at_long_wavelengths": 1.69, "electronic_permittivity": 2.84, "refractive_index_at_589_nm": 1.72, "refractive_index_at_589_nm_by_polarisation": {"at 19° from b": 1.67, "at 42° from a": 1.7, "at 54° from a": 1.77}, "birefringence_at_long_wavelengths": 0.079, "birefringence_at_589_nm": 0.097, "abbe_number": 27, "onset_of_direct_absorption_at_1_per_μm_eV": 3.63, "onset_above_band_gap_eV": 0.16, "onset_of_direct_absorption_at_10_per_μm_eV": 3.83, "direct_absorption_at_589_nm_per_μm": 0, "efficiency_of_an_ideal_solar_cell_0.5_μm_thick_by_direct_absorption_percent": 0.8}, "structure": {"cell": {"a": 6.573, "b": 6.822, "c": 7.269, "alpha": 102.44, "beta": 92.68, "gamma": 93.59}, "sites": [["Fe", "2i", 0.1585, 0.0991, 0.3584], ["P", "2i", 0.1422, 0.2109, 0.9488], ["P", "2i", 0.3326, 0.4475, 0.7051], ["P", "2i", 0.3353, 0.8889, 0.7037], ["O", "2i", 0.0525, 0.8534, 0.1706], ["O", "2i", 0.1265, 0.2497, 0.1576], ["O", "2i", 0.1689, 0.9202, 0.563], ["O", "2i", 0.1746, 0.3416, 0.5526], ["O", "2i", 0.2514, 0.4036, 0.902], ["O", "2i", 0.2878, 0.6818, 0.7547], ["O", "2i", 0.3023, 0.0409, 0.8977], ["O", "2i", 0.4488, 0.0769, 0.3393], ["O", "2i", 0.452, 0.5862, 0.3129]], "relaxed_in": "r²SCAN+U (U = 2.5 eV on Fe)", "starting_structure": "a calculated one from the Alexandria database"}, "ground_state": {"method": "r²SCAN+U", "program": "dft", "energy_above_hull_meV_per_atom": 61, "magnetic_order": "antiferromagnetic"}, "notes_on_the_results": {"notes": ["Every transition is moved up by 1.15 eV, which makes the least direct gap 3.51 eV, as in HSE06. The band gap in HSE06 is 3.47 eV, and without phonons nothing is absorbed between the two.", "The transition across r²SCAN+U's least direct gap is forbidden or nearly so: its Kane energy 2|p|²/m is under 0.01 eV. No transition at that point up to 3.0 eV higher has a mean Kane energy of 1 eV.", "Some polarisation reaches 1 per μm at 3.61 eV, and at 3.79 eV all of them do, a spread of 0.18 eV. The first polarisation lies at 53° from c and the last at 34° from a, 88° apart.", "Up to 11 eV, the mean ε₂, smoothed by 0.1 eV, has peaks of 0.61 at 3.8 eV and 1.5 at 4.8 eV.", "The remaining notes are on the crystal's structure and ground state.", "The crystal lies 61 meV per atom above another structure of this formula, a measured one (COD 1520966) in space group Cc."]}, "run_times": {"this_property": ["HSE06 single point with band energies (52 atoms, 12 k-points, bands at 6 k-points, spin-polarised): 93 s on 32 vCPUs (Intel Xeon).", "r²SCAN+U single point with independent-particle optics (52 atoms, 72 k-points, 332 bands, k·p interpolation between the k-points, spin-polarised): 6.6 min on 16 vCPUs (Intel Xeon).", "r²SCAN+U single point with independent-particle optics (52 atoms, 72 k-points, 1 k-point for the optics, 91 empty bands, spin-polarised): 92 s on 16 vCPUs (AMD EPYC).", "Together these used 3.0 vCPU-hours."]}}